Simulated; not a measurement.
{"formula": "URuAl", "space_group": "P-62m", "property": "Bader charges", "method": {"name": "r²SCAN, with Bader's analysis of the density", "program": "our DFT code", "known_error": "In our tests on over 100 crystals, our DFT code's and VASP's mean charges of an element differed by 0.01 e in the median, and by about 0.3 e at most, in perchlorates, where our DFT code's match a calculation with all the electrons."}, "notes": ["Sites are numbered by element in the order of the structure's list, and are given only where an element's atoms differ by 0.05 e or more.", "A Bader charge is not an oxidation state: in a salt it's usually smaller, and in an alloy it also counts how the atoms share the space.", "Our own script averages the atoms' charges, and gives any maximum of the density on a bond between two like atoms of a non-metal or metalloid to those atoms.", "Electrons between the atoms, as in an electride, count as an atom's unless the density has a maximum there.", "The values leave out spin–orbit coupling.", "The remaining notes are on the crystal's structure and ground state.", "A partly filled 5f shell has several states in r²SCAN, and a calculation can end in one that is up to 0.1 eV per atom above the lowest, with another gap and another ranking of the magnetic orders. In our tests, r²SCAN's volumes for metals with moments on uranium ran from 4% too small to 7% too large.", "DFT can miss strong correlation in the 5f bands of uranium, so the real states at the Fermi level may be quite different.", "r²SCAN can give a metal moments that are too large, or that the real one lacks, and can choose the wrong order."], "caution": "The crystal's structure or ground state is in some doubt; see the notes after the results.", "values": {"mean_charges_e": {"U": 1.17, "Ru": -2.49, "Al": 1.32}, "charges_of_unlike_sites_e": {"Ru1": -3.39, "Ru2": -2.04}, "mean_basin_volumes_Å3": {"U": 20.5, "Ru": 25.6, "Al": 9.1}}, "structure": {"cell": {"a": 6.782, "c": 4.157}, "sites": [["U", "3f", 0.4269, 0, 0], ["Ru", "1a", 0, 0, 0], ["Ru", "2d", "1/3", "2/3", 0.5], ["Al", "3g", 0.7687, 0, 0.5]], "relaxed_in": "r²SCAN", "starting_structure": "a calculated one from the Materials Project"}, "ground_state": {"method": "r²SCAN", "program": "our DFT code", "energy_above_hull_meV_per_atom": 47, "magnetic_order": "ferromagnetic"}, "notes_on_the_results": {"notes": ["The remaining notes are on the crystal's structure and ground state.", "The ground state's moments on uranium are the spins alone, without the orbital moments that spin–orbit coupling brings. The real moments on uranium, and their order, may be quite different, and in many such metals they vanish."]}, "run_times": {"this_property": ["Our DFT code, r²SCAN single point with Bader charges (9 atoms, 768 k-points, spin-polarised): 3.3 min on 4 vCPUs (AMD EPYC)."]}}